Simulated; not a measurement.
{"title": "SiF₄(g) → SiF₃* + F*, at an atom of a step's edge and the lower terrace's nearest (bare Si and bare C) on otherwise H-covered 4H-SiC(000-1) with bilayer steps", "sort": "dissociative adsorption", "process": "epitaxy on 4H-SiC from the vapour, or its doping, pretreatment or contamination", "equation": "SiF₄(g) → SiF₃* + F*", "surface": "H-covered 4H-SiC(000-1) with bilayer steps: the face that ends in C, with a strip of the top bilayer, four zigzag chains wide, that runs along ⟨11-20⟩ and repeats every eight. The slab is two atomic layers thinner between the strips. The site is at the edge that ends in atoms with one dangling bond each. At the other edge, a top atom of Si is bonded to the lower terrace, and one of C bears two H. The terraces are far narrower than an off-axis wafer's, and only one of the polytype's two sorts of bilayer is on top. Each dangling bond bears H, except at the reacting site. The site is an atom of a step's edge and the lower terrace's nearest (Si and C), which are bare. What it costs to uncover a site isn't counted. In the equation, * marks a group on the surface.", "molecules": ["silicon tetrafluoride"], "series": [{"series": "dissociative adsorption, as the reaction changes (crystal: 4H-SiC; face: (000-1) with bilayer steps; cover of the other sites: H; at an atom of a step's edge and the lower terrace's nearest (bare Si and bare C))", "what_changes": "the reaction", "here": "SiF₄(g) → SiF₃* + F*"}, {"series": "dissociative adsorption, as the face changes (reaction: SiF₄(g) → SiF₃* + F*; crystal: 4H-SiC; cover of the other sites: H; site: an atom of a step's edge and the lower terrace's nearest)", "what_changes": "the face", "here": "(000-1) with bilayer steps, at an atom of a step's edge and the lower terrace's nearest (bare Si and bare C)"}, {"series": "dissociative adsorption, as the site changes (reaction: SiF₄(g) → SiF₃* + F*; crystal: 4H-SiC; face: (000-1) with bilayer steps; cover of the other sites: H)", "what_changes": "the site", "here": "at an atom of a step's edge and the lower terrace's nearest (bare Si and bare C)"}], "method": {"slab": "The slab has 6 atomic layers, and was built at the bulk's r²SCAN+rVV10 lattice constants. Its lowest two layers are held, as is the underside's ending of H. The top's reconstruction and cover were chosen, and weren't tested against others. For this record DFT relaxed all but the 96 held atoms of the slab's 230 (Si₈₀C₈₀H₇₀), in a periodic cell of 12.30 by 21.30 Å at 90° (2.62 nm²) that is 25 Å high.", "dft": "Plane-wave PAW DFT in our DFT code, with a cutoff of 570 eV (around which the plane waves fade out), the single k-point (0.25, 0.25), Gaussian smearing of 0.02 eV and a dipole correction. Each gas is one molecule in a box, at the same cutoff. Structures were converged on r²SCAN+rVV10's own forces, to 0.03 eV/Å unless a doubt says otherwise, by our optimiser, in which a learned potential only chooses the next point. Each energy is then a single point with a search for lower electronic states, magnetic ones included. The values in HSE06-D3(BJ), rev-vdW-DF2 and RPBE are such single points on r²SCAN+rVV10's structures, and not those methods' own minima or saddles. RPBE has no dispersion term, so can put a state that dispersion binds, as it does a large adsorbed molecule, far too high.", "search": "Paths were searched with the potential PET-MAD (PET-MAD-S 1.6, learned from r²SCAN without spin), with D3(BJ) added. From 2 choices of reacting atoms it relaxed 283 poses with the bonds half made, tried to climb from 2 of them to saddles, and drove the bonds from 30 other starts, and found 20 paths, repeats included. The choices were of these sorts: SiF₃ goes to the Si atom and F to the C atom; SiF₃ goes to the C atom and F to the Si atom. DFT puts this surface lowest with opposed spins on its two bare atoms, but the potential knows no spin and searched on the closed shell's structure, so a radical's route could have been missed. 3 of the lowest paths were then tried in DFT. The record gives one that runs downhill from the gas if there is one, and otherwise the lowest, preferring those without side reactions. Each saddle has a negative curvature in DFT, and was followed down on both sides. A lower path, or another reaction altogether, may exist. Any barrier between the gas and the path's start wasn't searched for in DFT.", "zero_point_terms": "They are harmonic, from the vibrations of 15 atoms at and around the reacting bonds, with all the others held. Each is for r²SCAN+rVV10's own states, and needn't suit a method whose value is between others."}, "known_errors": ["This sort of step missed our check against measurements. Against 3 measured activation energies of hydrides' and HCl's sticking on Si(001) and Ge(001), with zero-point terms added and the lowest of our mechanisms for each, r²SCAN+rVV10 was off by 0.33 eV on average (98% of their mean size), and too low in each. On the same structures the error was 0.26 eV (77%) in HSE06-D3(BJ), 0.21 eV (62%) in rev-vdW-DF2, 0.19 eV (57%) in RPBE. An apparent activation energy of sticking is only a rough measure of the saddle's energy from the gas.", "In 94 random steps of this kind, a second search with two to four times the tries found a path more than 0.1 eV lower, or one with no barrier, in 6, where barriers averaged 1.0 eV. Six slower ones hadn't ended, and neither search can find a mechanism that wasn't among its routes.", "On our structures, mostly of non-metals, VASP's single points repeated 133 of r²SCAN+rVV10's barriers to 0.008 eV on average (1% of their mean size), and 159 reaction energies to 0.012 eV (1%). A finer k-mesh moved such values by under 0.01 eV on average (under 1%), and by 0.17 eV at most.", "Energies are electronic ones, extrapolated to no smearing, with no zero-point, thermal or entropy terms and no spin–orbit coupling. They hold for this slab and coverage, and the slab's size wasn't varied for this case."], "doubts": ["Some of these results are doubtful; see the notes after them."], "reacting_bonds": {"site_and_mechanism": "SiF₃ goes to the Si atom and F to the C atom", "bonds_to_form": ["Si231–Si19", "F232–C42"], "bonds_to_break": ["Si231–F232"]}, "outcome": "One saddle was found on the path.", "values": [{"quantity": "barrier", "definition": "The energy of the saddle less that of the path's start.", "eV": null}, {"quantity": "saddle's energy from the gas", "definition": "The energy of the saddle less that of the reactants apart. It's negative where the saddle lies below the gas's level.", "eV": null}, {"quantity": "reverse barrier", "definition": "The energy of the saddle less that of the path's end.", "eV": null}, {"quantity": "largest rise", "definition": "Each method's own largest rise from one state to a later one, between the reactants and the products, among the states that it calculated. In r²SCAN+rVV10 it's from the path's start to the saddle.", "eV": null}, {"quantity": "adsorption energy", "definition": "The energy of the path's start less that of the reactants apart. It's negative where the gas binds, before it reacts. Only places near the reacting sites were searched.", "eV": {"r²SCAN+rVV10": -0.32, "HSE06-D3(BJ)": -0.37, "rev-vdW-DF2": -0.27, "RPBE": 0.11}, "agreement": "The slab's 3 methods with dispersion agree on the sign, and span 0.10 eV, or 31% of r²SCAN+rVV10's value. RPBE, without dispersion, has the opposite sign to r²SCAN+rVV10.", "zero_point_term_to_add_eV": {"r²SCAN+rVV10": 0.01}}, {"quantity": "reaction energy", "definition": "The energy of the path's end less that of the reactants apart. It's negative where the step releases energy. The product is the minimum in which this path ends, and may not be the lowest.", "eV": {"r²SCAN+rVV10": -0.59, "HSE06-D3(BJ)": -0.86, "rev-vdW-DF2": -0.75, "RPBE": 0.04}, "agreement": "The slab's 3 methods with dispersion agree on the sign, and span 0.27 eV, or 46% of r²SCAN+rVV10's value. RPBE, without dispersion, has the opposite sign to r²SCAN+rVV10.", "zero_point_term_to_add_eV": {"r²SCAN+rVV10": 0.03}}, {"quantity": "reaction energy to the lowest product found", "definition": "The same equation's energy, to the lowest product of a separate search over sites and conformers, which a learned potential proposed and DFT relaxed. No path to that product was calculated. This case's series take this value. Its route or site, before it relaxed: SiF₃ goes to the C atom and F to the Si atom. In it Si19 is bonded to F232, C3, C47 and C2; C42 is bonded to Si231, Si74, Si75 and Si70; Si231 is bonded to F235, F233, F234 and C42; F232 is bonded to Si19.", "eV": {"r²SCAN+rVV10": -2.85, "HSE06-D3(BJ)": -3.07, "rev-vdW-DF2": -2.67, "RPBE": -1.49}, "agreement": "The slab's 3 methods with dispersion agree on the sign, and span 0.40 eV, or 14% of r²SCAN+rVV10's value. RPBE, without dispersion, has the same sign as r²SCAN+rVV10."}], "notes": ["In the potential, 15 of the 20 paths that were found reached the product with no saddle.", "No rate is given, since the barrier or the vibrations that were calculated don't support one."], "states": {"about": "All of these are r²SCAN+rVV10's, unless a key names another method. An atom's number is its place in the cell, and a bonded neighbour is any atom within about 1.3 times the sum of the covalent radii, which at a saddle can be a mere contact. Energies count from the surface before the step, with any arriving gas far away. An imaginary wavenumber is from DFT's curvature along a direction that the optimiser's model gave, so its size is a lower limit. Stiff vibrations are the harmonic ones above 1300 cm⁻¹, of the atoms around the reacting bonds alone. Atoms' moments are Hirshfeld's. A slab's gap and edges are those of the whole thin slab at its k-points, surface states and underside included, so they aren't the material's own. Those points omit Γ, so they can overstate even the slab's gap, and serve only to compare states. Where a molecule has no bound empty level, its LUMO is a state of its box. The dipole is the whole cell's, and is positive where its positive end is on top.", "in_order": [{"state": "the surface before the step", "is": "a minimum", "stiff_vibrations_per_cm": [3015, 3018], "bonded_neighbours_Å": {"Si19": "C2 1.87, C47 1.87, C3 1.87", "C42": "Si75 1.83, Si74 1.84, Si70 1.84"}, "bader_charges_e": {"Si19": 2.2, "C42": -2.34}, "moments_muB": {"cell": 0.0, "C42": -0.55, "Si19": 0.52}, "gap_eV": {"r²SCAN+rVV10": 0.94, "HSE06-D3(BJ)": 1.42}, "band_edges_from_the_vacuum_eV": {"r²SCAN+rVV10": {"highest_filled": -3.8, "lowest_empty": -2.86}, "HSE06-D3(BJ)": {"highest_filled": -4.03, "lowest_empty": -2.61}}, "dipole_e_Å": 2.48}, {"state": "the arriving gas", "is": "a molecule of SiF₄", "lengths_Å": {"Si231–F232": 1.56}, "bonded_neighbours_Å": {"Si231": "F235 1.56, F234 1.56, F233 1.56, F232 1.56", "F232": "Si231 1.56"}, "bader_charges_e": {"Si231": 3.4, "F232": -0.85}, "homo_lumo_gap_eV": {"r²SCAN+rVV10": 10.54, "HSE06-D3(BJ)": 11.55}}, {"state": "the path's start", "is": "a minimum", "energy_eV": -0.32, "lengths_Å": {"Si231–Si19": 4.1, "F232–C42": 3.34, "Si231–F232": 1.56}, "stiff_vibrations_per_cm": [3015, 3020], "bonded_neighbours_Å": {"Si19": "C47 1.86, C2 1.86, C3 1.87", "C42": "Si75 1.83, Si74 1.84, Si70 1.85", "Si231": "F232 1.56, F233 1.56, F235 1.56, F234 1.56", "F232": "Si231 1.56"}, "bader_charges_e": {"Si19": 2.21, "C42": -2.33, "Si231": 3.39, "F232": -0.86, "sum over the atoms from the gas": -0.06}, "moments_muB": {"cell": 0.0, "C42": -0.54, "Si19": 0.48}, "gap_eV": {"r²SCAN+rVV10": 0.98, "HSE06-D3(BJ)": 1.48}, "dipole_e_Å": 2.43}, {"state": "the saddle", "is": "a saddle", "energy_eV": 0.68, "lengths_Å": {"Si231–Si19": 2.5, "F232–C42": 2.29, "Si231–F232": 1.71}, "angles_deg": {"F232–Si231–Si19": 84, "Si231–F232–C42": 152}, "imaginary_wavenumber_per_cm": 288, "stiff_vibrations_per_cm": [3012, 3039], "bonded_neighbours_Å": {"Si19": "C3 1.86, C2 1.87, C47 1.91, Si231 2.50", "C42": "Si70 1.84, Si74 1.85, Si75 1.85", "Si231": "F234 1.60, F235 1.61, F233 1.65, F232 1.71, Si19 2.50", "F232": "Si231 1.71"}, "bader_charges_e": {"Si19": 2.15, "C42": -2.05, "Si231": 2.86, "F232": -0.85, "sum over the atoms from the gas": -0.6}, "moments_muB": {"cell": 0.0, "C42": -0.32, "Si19": 0.11}, "gap_eV": {"r²SCAN+rVV10": 0.22, "HSE06-D3(BJ)": 0.53}, "dipole_e_Å": 1.61}, {"state": "the path's end", "is": "a minimum", "energy_eV": -0.59, "lengths_Å": {"Si231–Si19": 2.37, "F232–C42": 1.47, "Si231–F232": 2.66}, "stiff_vibrations_per_cm": [3001, 3017], "bonded_neighbours_Å": {"Si19": "C3 1.87, C2 1.87, C47 1.90, Si231 2.37", "C42": "F232 1.47, Si70 1.88, Si75 1.89, Si74 1.89", "Si231": "F234 1.59, F235 1.59, F233 1.60, Si19 2.37", "F232": "C42 1.47"}, "bader_charges_e": {"Si19": 2.61, "C42": -1.61, "Si231": 2.08, "F232": -0.66, "sum over the atoms from the gas": -1.2}, "gap_eV": {"r²SCAN+rVV10": 3.27, "HSE06-D3(BJ)": 3.88}, "dipole_e_Å": 1.95}]}, "structures": {"about": "Positions in Å of the reacting groups and the atoms that hold them, with the vacuum along +z. The slab is periodic in its plane, so two bonded atoms may be printed a cell apart. The minima and saddles are r²SCAN+rVV10's.", "the path's start": "C2 4.60 9.72 13.12; C3 7.68 9.70 13.12; Si19 6.13 8.87 12.47; C42 4.62 6.23 10.48; C47 6.15 8.89 10.61; Si70 4.61 4.44 10.02; Si74 3.07 7.11 10.01; Si75 6.16 7.11 10.01; Si231 5.38 5.41 14.53; F232 4.25 4.96 13.55; F233 5.12 6.85 15.07; F234 5.39 4.43 15.74; F235 6.78 5.32 13.83", "the saddle": "C2 4.60 9.73 13.14; C3 7.70 9.75 13.13; Si19 6.16 8.87 12.56; C42 4.61 6.22 10.34; C47 6.15 8.87 10.66; Si70 4.61 4.40 10.01; Si74 3.03 7.13 10.01; Si75 6.18 7.12 10.01; Si231 6.02 6.77 13.91; F232 5.17 6.17 12.56; F233 6.83 7.65 15.04; F234 4.78 6.45 14.89; F235 7.08 5.56 13.87", "the path's end": "C2 4.60 9.74 13.13; C3 7.70 9.77 13.12; Si19 6.16 8.87 12.56; C42 4.62 6.20 10.54; C47 6.15 8.86 10.66; Si70 4.61 4.41 9.98; Si74 3.05 7.12 10.00; Si75 6.18 7.11 9.99; Si231 6.22 6.97 13.97; F232 4.63 6.13 12.01; F233 7.13 7.44 15.20; F234 4.83 6.64 14.66; F235 6.85 5.56 13.58"}, "notes_on_the_results": {"doubts": ["Another proposed path, which might be lower, came to nothing in DFT. The path has a hump, at which no saddle was found.", "One of the potential's lowest adsorbed complexes reacted as DFT relaxed it, by this step or another, so there may be a way with no barrier, or a deeper well before the saddle."]}, "run_times": ["relaxations with the learned potential PET-MAD and D3(BJ) (230 atoms): 41 s on 8 vCPUs (Intel Xeon).", "r²SCAN+rVV10 relaxation in our DFT code, with the learned potential PET-MAD choosing the steps, 9 runs (230 to 235 atoms): 83 to 2,530 s each on 16 vCPUs (AMD EPYC, Intel Xeon).", "r²SCAN+rVV10 single point in our DFT code, with a search for lower electronic states, 12 runs (230 to 235 atoms): 181 to 1,434 s each on 16 vCPUs (AMD EPYC, Intel Xeon, Intel Xeon 6975P-C).", "search for the step's paths with the learned potential PET-MAD and D3(BJ), 2 runs (235 atoms): 6,554 to 7,500 s each on 16 vCPUs (AMD EPYC).", "r²SCAN+rVV10 relaxation of a molecule in our DFT code, with the learned potential PET-MAD choosing the steps (5 atoms): 40 s on 8 vCPUs (Intel Xeon).", "r²SCAN+rVV10 single point of a molecule in our DFT code, with a search for lower electronic states (5 atoms): 40 s on 8 vCPUs (Intel Xeon).", "r²SCAN+rVV10 search for saddles and their ends in our DFT code, with the learned potential PET-MAD choosing the steps, 2 runs (235 atoms): 40,443 to 54,129 s each on 16 vCPUs (AMD EPYC, Intel Xeon).", "search for the lowest product with the learned potential PET-MAD and D3(BJ) (235 atoms): 537 s on 16 vCPUs (AMD EPYC).", "rev-vdW-DF2 single point of a molecule in our DFT code, with a search for lower electronic states (5 atoms): 17 s on 8 vCPUs (Intel Xeon).", "RPBE single point of a molecule in our DFT code, with a search for lower electronic states (5 atoms): 15 s on 8 vCPUs (AMD EPYC 9755).", "HSE06-D3(BJ) single point of a molecule in our DFT code, with a search for lower electronic states (5 atoms): 32 s on 8 vCPUs (AMD EPYC 9755).", "rev-vdW-DF2 single point in our DFT code, with a search for lower electronic states, 3 runs (230 to 235 atoms): 168 to 997 s each on 16 vCPUs (AMD EPYC, Intel Xeon).", "RPBE single point in our DFT code, with a search for lower electronic states, 3 runs (230 to 235 atoms): 142 to 243 s each on 16 vCPUs (AMD EPYC, Intel Xeon).", "HSE06-D3(BJ) single point in our DFT code, with a search for lower electronic states, 3 runs (230 to 235 atoms): 34 to 40 s each on one H100.", "r²SCAN+rVV10 force constants by finite differences in our DFT code, 6 runs (230 to 235 atoms): 2,276 to 13,710 s each on 16 vCPUs (AMD EPYC, Intel Xeon).", "r²SCAN+rVV10 force constants by finite differences in our DFT code (5 atoms): 202 s on 8 vCPUs (AMD EPYC 9755).", "rev-vdW-DF2 single points on 3 structures in our DFT code, with a search for lower electronic states (235 atoms): 923 s on 16 vCPUs (Intel Xeon).", "RPBE single points on 3 structures in our DFT code, with a search for lower electronic states (235 atoms): 730 s on 16 vCPUs (Intel Xeon 6975P-C).", "HSE06-D3(BJ) single points on 3 structures in our DFT code, with a search for lower electronic states (235 atoms): 101 s on one H100.", "a run of our DFT code that needed more memory (235 atoms): 673 s on 16 vCPUs (AMD EPYC).", "ωB97M-V single point in our DFT code, with a search for lower electronic states (235 atoms): 120 s on one H100."]}